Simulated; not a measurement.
{"property": "formation energy and charge levels of a defect in a 2D semiconductor or insulator", "host": "monolayer SnO (litharge type)", "formula": "SnO", "defect": "an adatom of Pd", "symbol": "Pd_ad", "series": ["Adatoms on monolayer SnO, with what is put in changing", "Monolayers with Pd as an adatom, with the host changing"], "method": "Plane-wave PAW DFT in our DFT code, on a free-standing monolayer that repeats only in its plane, with no symmetry and no vibrations. r²SCAN+rVV10 made 85 rough relaxations in a cell of 64 sites at one k-point, from different sites, remade bonds, random moves and net spins, and from the lowest neutral shapes among 120 relaxations in a learned potential. The search had no starts from the learned potential PET-MAD. In 3,051 other cases its starts gave a neutral form over 0.1 eV (4% of a typical gap) below the other first starts' in 1.0%, and such a form of another defect in 2.4%. That test covered only neutral states. r²SCAN+rVV10 relaxed the lowest few at each charge in the main cell of 100 sites at Γ, and HSE06, which has no dispersion here, relaxed the lowest few of those, and each charge's shape at the next. r²SCAN+rVV10 also tried HSE06's lowest. rev-vdW-DF2 relaxed only r²SCAN+rVV10's lowest, or failing that HSE06's. Each of these three functionals has its own lattice, which is held. Forces were brought under 0.025 eV/Å. The charges from −2 to +2 were tried. The screened hybrid is a single point on HSE06's structure. It is r²SCAN with a share of exact exchange that follows the sheet's calculated screening, from 21% at short range to 100% at long range. Spin–orbit coupling is only in the values that name it, which are single points with any moment along the normal. Each listed charge's lowest state in the main cell was tested by our DFT code's search for lower electronic states. A charged cell is corrected to a lone defect by our own form of the dielectric-slab correction (after Komsa and others, Phys. Rev. X 4, 031044), with r²SCAN+rVV10's static polarisabilities and the far atoms' potentials.", "lab_check_and_known_error": "This kind missed its lab check for levels, sites and ionisation energies, and passed it for the type of doping. The levels were measured by tunnelling in Mo and W dichalcogenides on substrates, while these sheets are free, and are themselves uncertain by 0.1 to 0.35 eV. With spin–orbit shifts added, HSE06's one-electron levels missed 21 measured depths by 0.30 eV on average (14% of the gap, against a mark of 10%), mostly by being shallower, and ordered 87% of clearly different pairs rightly. Its charge transition levels missed 12 by 0.29 eV (15%), the screened hybrid's by 0.27 (14%), and both ordered only 55% rightly. HSE06 had the measured type of doping in 24 of 26 cases, and the site, shape or spin in 10 of 14, some of them measured on thicker crystals, and two hosts' ionisation energies missed by 3% on average. Before doubtful measurements were set aside those were 25 of 29, 10 of 15 and, for three hosts, 6%. No formation energy was checked against a measurement. In r²SCAN+rVV10, and mostly in Mo and W dichalcogenides, a cell about twice as large moved formation energies and levels by 0.02 eV on average (under 1% of the mean energy or gap), though a shallow carrier's can move by 0.2. In that functional VASP repeated 49 formation energies to 0.02 eV on average (0.7% of their mean size), and 99 levels to under 0.01 eV (0.3% of the gap). In 59 cases from across this kind, a search with three times the starts found an HSE06 state that was over 0.1 eV lower (4% of a typical gap) at 10 of 195 charges, by up to 0.85 eV, though at none in a Mo or W dichalcogenide.", "definitions": "A defect counts as named while its guests stay near their sites and no other atom leaves its own by most of a bond. Other defects of the same atoms, such as swaps, weren't searched in full. Charge transition levels are thermodynamic, between the lowest shapes and spins found at each charge, and include the weakly screened energy of charging a sheet in vacuum. Of the band gaps, only the screened hybrid's and G₀W₀'s have that energy too, so a level just beyond another method's edge (a negative depth) can be inside a free sheet's gap. The screened hybrid's depths can be a few tenths of an eV too large, as its gap is mostly wider than G₀W₀'s and lacks spin–orbit coupling. A substrate or a dielectric would narrow the gap, and make donors and acceptors shallower. A carrier spreads over the cell if its mean weight on the outer half of the atoms is over 60% of that on all. A charge that is only such a carrier isn't counted, and a method that doesn't hold a charge has no value for its levels. A defect that is positive at mid-gap acts as a donor, and one that is negative as an acceptor, while a neutral one may still be a deep trap. There two charges are given where a level lies within 0.1 eV, and a neutral defect's spread carrier counts as given up. The screening length is 2π times the in-plane polarisability. One-electron levels are Kohn–Sham eigenvalues above that method's valence band, aligned by the far atoms with no charge correction. They're among the ten bands on either side of the last filled one, less those that spread over the cell. Without spin or spin–orbit coupling each holds two electrons. HSE06's solid reservoirs have r²SCAN+rVV10's cells, which are scaled to its own minimum unless they hold layers, chains or molecules. In a limit that is rich in one of the host's elements, the monolayer sets the other's, and no further compound is considered. A method in which the monolayer is unstable against its elements has no such limits. Heights count from the bent sheet, and nearest atoms are in Å from the defect's middle, with z along the normal. Moments are Hirshfeld's. A small v is a vacancy.", "notes": ["The defects' structures include a slight distortion of the whole sheet.", "HSE06 suits metals poorly, so its formation energies that rest on metallic Pd are less sure, though the levels don't rest on that. In HSE06, r²SCAN+rVV10 and rev-vdW-DF2 that metal has a cohesion of about 3.0, 4.4 and 4.0 eV an atom.", "Pd_ad(+2) bends or strains the whole cell, so its energy depends on the cell's size.", "Pd_ad(+1) bends or strains the whole cell, so its energy depends on the cell's size.", "Pd_ad(0) is counted, in r²SCAN+rVV10 and the runs that start from it, with another shape. There: One Pd lies 1.27 Å beyond the sheet's outer plane of atoms, in line with a site of Sn on the sheet's far side along the normal, with 4 Sn at 2.74 Å. The sheet bends by 0.4 Å across the cell.", "Pd_ad(-1) is counted, in r²SCAN+rVV10 and the runs that start from it, with another shape. There: One Pd lies 1.38 Å beyond the sheet's outer plane of atoms, in line with a site of Sn on the sheet's far side along the normal, with 4 Sn at 2.65 (×2) and 2.84 (×2) Å. Of the host's atoms, these have drawn apart: O–Sn from 2.21 to 3.20 Å (×2). The sheet bends by 0.1 Å across the cell.", "Pd_ad(-2) fits the model of its charge poorly, so its correction is less sure.", "The charge -3 wasn't tried, and may be stable too.", "In the screened hybrid the charge +2 is stable over less than 0.15 eV, which is within the method's error."], "host_values": {"lattice_constants_Å": {"HSE06": [3.778], "r²SCAN+rVV10": [3.755], "rev-vdW-DF2": [3.815]}, "bonds_in_HSE06_Å": {"Sn–O": [2.22]}, "band_gap_eV": {"HSE06": 3.99, "screened hybrid": 5.62, "r²SCAN+rVV10": 3.42, "rev-vdW-DF2": 3.05, "r²SCAN+rVV10 with spin–orbit coupling": 3.41, "G₀W₀ from r²SCAN, on HSE06's structure": 5.5}, "valence_band_from_the_vacuum_eV": {"HSE06": -6.1, "screened hybrid": -7.05, "r²SCAN+rVV10": -5.85, "rev-vdW-DF2": -5.58, "r²SCAN+rVV10 with spin–orbit coupling": -5.86}, "static_screening_length_in_r²SCAN+rVV10_Å": 35.6, "carriers_trapped_by_the_perfect_sheet": {"about": "In the same cells and methods, the sheet with no defect was searched for a pair of holes or of electrons that traps itself, from joined atoms and broken bonds, and in HSE06 for a single carrier, from a few distortions. A positive depth means that they are lower trapped than in the band, and a negative one that the state is metastable. No barrier to trapping was calculated, and none of this was checked against a measurement.", "states": [{"carriers": "an electron", "structure_in_HSE06": "Of the host's atoms, these have drawn apart: O–Sn from 2.22 to 3.40 Å (×2). The sheet bends by 0.2 Å across the cell. The largest moment is 0.62 μB, on Sn.", "transition": "(0/-1)", "below_the_conduction_band_eV": {"HSE06": 0.28, "screened hybrid": 0.99}}, {"carriers": "two electrons", "structure_in_HSE06": "Of the host's atoms, these have drawn together: Sn–Sn from 3.78 to 2.96 Å. Of the host's atoms, these have drawn apart: O–Sn from 2.22 to 3.37 Å (×2) and O–Sn from 2.22 to 3.41 Å (×2). The sheet bends by 0.2 Å across the cell.", "transition": "(0/-2)", "below_the_conduction_band_eV": {"HSE06": 0.14, "screened hybrid": 0.84, "r²SCAN+rVV10": -0.21}}, {"carriers": "a hole", "structure_in_HSE06": "No bond is made or broken. The largest moment is 0.52 μB, on Sn.", "transition": "(+1/0)", "above_the_valence_band_eV": {"HSE06": 0.01, "screened hybrid": 0.78}}, {"carriers": "two holes", "structure_in_HSE06": "One O lies 0.25 Å from the sheet's middle plane, with 1 O at 1.45 Å and 2 Sn at 2.18 and 2.20 Å. A site of O is empty, and around it Sn–Sn is 3.74, 3.85, 3.89, 4.02, 4.16 and 4.33 Å, against 3.54 and 3.78 Å in the perfect sheet. Of the host's atoms, these have drawn apart: O–Sn from 2.22 to 2.68 Å and O–Sn from 2.22 to 2.90 Å. The sheet bends by 0.3 Å across the cell.", "transition": "(+2/0)", "above_the_valence_band_eV": {"HSE06": -1.02, "screened hybrid": -0.39, "r²SCAN+rVV10": -1.55}}]}, "formation_energy_eV_per_formula_unit": {"HSE06": -2.35, "r²SCAN+rVV10": -2.63, "rev-vdW-DF2": -2.62}}, "formation_energy_when_neutral_eV": {"caution": "Some of these results are doubtful; see the notes after them.", "from fcc Pd": {"HSE06": 0.7, "r²SCAN+rVV10": 1.28, "rev-vdW-DF2": 1.3}, "notes_on_the_results": {"caution": ["At the charge 0, r²SCAN+rVV10 has another shape or spin than HSE06, and rev-vdW-DF2 starts from that."]}}, "energy_released_as_the_free_neutral_atom_joins_the_sheet_eV": {"HSE06": 2.25, "r²SCAN+rVV10": 3.15, "rev-vdW-DF2": 2.72}, "charge_with_the_Fermi_level_at_mid_gap": {"HSE06": "0", "screened hybrid": "0", "r²SCAN+rVV10": "0", "rev-vdW-DF2": "0"}, "charges_stable_within_the_gap": {"HSE06": [2, 1, 0, -1, -2], "screened hybrid": [2, 1, 0, -1, -2]}, "charge_transition_levels": [{"transition": "(+2/+1)", "caution": "Some of these results are doubtful; see the notes after them.", "from_the_vacuum_eV": {"HSE06": -5.83, "screened hybrid": -6.09, "r²SCAN+rVV10": -6.02, "rev-vdW-DF2": -5.91, "r²SCAN+rVV10 with spin–orbit coupling": -6.03}, "above_the_valence_band_eV": {"HSE06": 0.27, "screened hybrid": 0.96, "r²SCAN+rVV10": -0.17, "rev-vdW-DF2": -0.32, "r²SCAN+rVV10 with spin–orbit coupling": -0.17}, "below_the_conduction_band_eV": {"HSE06": 3.72, "screened hybrid": 4.66, "r²SCAN+rVV10": 3.59, "rev-vdW-DF2": 3.37, "r²SCAN+rVV10 with spin–orbit coupling": 3.57}, "notes_on_the_results": {"caution": ["In the screened hybrid the perfect sheet's own level for trapped holes is deeper than this one or within 0.2 eV of it, so in this step the defect holds them little better, if at all."]}}, {"transition": "(+1/0)", "caution": "Some of these results are doubtful; see the notes after them.", "from_the_vacuum_eV": {"HSE06": -5.01, "screened hybrid": -5.19, "r²SCAN+rVV10": -5.09, "rev-vdW-DF2": -5.11, "r²SCAN+rVV10 with spin–orbit coupling": -5.09}, "above_the_valence_band_eV": {"HSE06": 1.09, "screened hybrid": 1.86, "r²SCAN+rVV10": 0.77, "rev-vdW-DF2": 0.47, "r²SCAN+rVV10 with spin–orbit coupling": 0.77}, "below_the_conduction_band_eV": {"HSE06": 2.9, "screened hybrid": 3.76, "r²SCAN+rVV10": 2.65, "rev-vdW-DF2": 2.57, "r²SCAN+rVV10 with spin–orbit coupling": 2.64}, "notes_on_the_results": {"caution": ["At the charge 0, r²SCAN+rVV10 has another shape or spin than HSE06, and rev-vdW-DF2 starts from that."]}}, {"transition": "(0/-1)", "from_the_vacuum_eV": {"HSE06": -3.15, "screened hybrid": -3.26, "r²SCAN+rVV10": -3.17, "rev-vdW-DF2": -3.16, "r²SCAN+rVV10 with spin–orbit coupling": -3.19}, "above_the_valence_band_eV": {"HSE06": 2.95, "screened hybrid": 3.8, "r²SCAN+rVV10": 2.68, "rev-vdW-DF2": 2.43, "r²SCAN+rVV10 with spin–orbit coupling": 2.67}, "below_the_conduction_band_eV": {"HSE06": 1.04, "screened hybrid": 1.82, "r²SCAN+rVV10": 0.73, "rev-vdW-DF2": 0.62, "r²SCAN+rVV10 with spin–orbit coupling": 0.74}, "notes_on_the_results": {"caution": ["At the charge 0, r²SCAN+rVV10 has another shape or spin than HSE06, and rev-vdW-DF2 starts from that. At the charge -1, r²SCAN+rVV10 has another shape or spin than HSE06, and rev-vdW-DF2 starts from that."]}}, {"transition": "(-1/-2)", "caution": "Some of these results are doubtful; see the notes after them.", "from_the_vacuum_eV": {"HSE06": -2.83, "screened hybrid": -2.91, "r²SCAN+rVV10": -2.87, "rev-vdW-DF2": -2.87, "r²SCAN+rVV10 with spin–orbit coupling": -2.89}, "above_the_valence_band_eV": {"HSE06": 3.27, "screened hybrid": 4.14, "r²SCAN+rVV10": 2.98, "rev-vdW-DF2": 2.72, "r²SCAN+rVV10 with spin–orbit coupling": 2.97}, "below_the_conduction_band_eV": {"HSE06": 0.72, "screened hybrid": 1.48, "r²SCAN+rVV10": 0.43, "rev-vdW-DF2": 0.33, "r²SCAN+rVV10 with spin–orbit coupling": 0.44}, "notes_on_the_results": {"caution": ["At the charge -1, r²SCAN+rVV10 has another shape or spin than HSE06, and rev-vdW-DF2 starts from that."]}}], "agreement_of_the_methods": "HSE06, r²SCAN+rVV10 and rev-vdW-DF2 agree on the sign of the formation energy from the elements, and span 0.60 eV, or 46% of the largest. HSE06, screened hybrid, r²SCAN+rVV10 and rev-vdW-DF2 agree on its charge at mid-gap. From the vacuum, the 4 functionals' (+2/+1) levels span 0.26 eV, or 7% of HSE06's gap. From the vacuum, the 4 functionals' (+1/0) levels span 0.18 eV, or 5% of HSE06's gap. From the vacuum, the 4 functionals' (0/-1) levels span 0.11 eV, or 3% of HSE06's gap. From the vacuum, the 4 functionals' (-1/-2) levels span 0.08 eV, or 2% of HSE06's gap.", "states": [{"charge": 2, "method": "HSE06", "net_spin_μB": 0, "structure": "One Pd lies 1.07 Å beyond the sheet's outer plane of atoms, in line with a site of Sn on the sheet's far side along the normal, with 4 Sn at 2.61 Å. The sheet bends by 0.9 Å across the cell.", "Bader_charges_e": ["Pd -0.43"], "one_electron_levels_in_the_gap_eV": {"HSE06": ["1.96: empty, 53% on Sn, 26% on O, 21% on Pd", "3.73: empty, 60% on Sn, 31% on O, 9% on Pd", "3.96: empty, 55% on Sn, 28% on O, 17% on Pd"], "r²SCAN+rVV10 with spin–orbit coupling": ["1.24 (×2): empty", "3.03 (×2): empty", "3.26 (×2): empty", "3.32 (×2): empty", "3.37 (×2): empty"]}, "charge_correction_eV": 2.99, "nearest_atoms": ["Pd 0.00 0.00 1.35", "Sn 1.71 1.53 0.11", "Sn -1.71 -1.53 0.11", "Sn 1.53 -1.72 0.11", "Sn -1.54 1.71 0.11", "O 1.87 -0.13 -1.30", "O -1.88 0.12 -1.30", "O 0.12 1.87 -1.31", "O -0.12 -1.88 -1.30"]}, {"charge": 1, "method": "HSE06", "net_spin_μB": 1, "structure": "One Pd lies 1.20 Å beyond the sheet's outer plane of atoms, in line with a site of Sn on the sheet's far side along the normal, with 4 Sn at 2.71 Å. The sheet bends by 0.7 Å across the cell.", "largest_moments_μB": ["Pd 0.33", "Sn 0.10", "Sn 0.10", "Sn 0.10", "Sn 0.10"], "Bader_charges_e": ["Pd -0.28"], "one_electron_levels_in_the_gap_eV": {"HSE06": ["0.80: up, filled, 54% on Sn, 27% on O, 19% on Pd", "3.40: up, empty, 53% on Sn, 29% on O, 18% on Pd", "1.91: down, empty, 46% on Sn, 32% on Pd, 22% on O", "3.57: down, empty, 55% on Sn, 30% on O, 15% on Pd"], "r²SCAN+rVV10 with spin–orbit coupling": ["0.73: filled", "1.28: empty", "2.74: empty", "2.92: empty"]}, "charge_correction_eV": 0.77, "nearest_atoms": ["Pd 0.00 0.00 1.75", "Sn 1.61 -1.76 0.47", "Sn 1.76 1.62 0.47", "Sn -1.76 -1.61 0.47", "Sn -1.61 1.76 0.47", "O 1.87 -0.12 -0.92", "O -1.88 0.13 -0.92", "O 0.12 1.88 -0.92", "O -0.13 -1.87 -0.93"], "next_states_found": [{"higher_by_eV": {"HSE06": 0.17}, "net_spin_μB": 1, "structure": "One Pd lies 1.78 Å beyond the sheet's outer plane of atoms, in line with a site of O along the normal, with 2 Sn at 2.56 Å. The sheet bends by 0.3 Å across the cell."}]}, {"charge": 0, "method": "HSE06", "net_spin_μB": 0, "structure": "One Pd lies 1.81 Å beyond the sheet's outer plane of atoms, in line with a site of O along the normal, with 2 Sn at 2.54 Å. The sheet bends by 0.1 Å across the cell.", "Bader_charges_e": ["Pd -0.37"], "one_electron_levels_in_the_gap_eV": {"HSE06": ["0.05: filled, 50% on Pd, 30% on Sn, 20% on O", "0.92: filled, 47% on Pd, 36% on Sn, 17% on O", "3.80: empty, 46% on Sn, 31% on Pd, 24% on O", "3.95: empty, 62% on Sn, 27% on O, 11% on Pd"], "r²SCAN+rVV10 with spin–orbit coupling": ["0.07 (×2): filled", "0.12 (×2): filled", "1.04 (×2): filled", "2.68 (×2): empty"]}, "nearest_atoms": ["Pd 0.00 0.00 2.83", "Sn -1.71 0.04 0.97", "Sn 1.72 0.11 0.97", "O 0.05 0.06 -0.46", "O 1.86 -1.87 -0.06", "O -1.80 1.95 -0.07", "O -1.77 -1.87 -0.14", "O 1.73 2.10 -0.04"], "next_states_found": [{"higher_by_eV": {"HSE06": 0.0}, "net_spin_μB": 0, "structure": "One Pd lies 1.32 Å beyond the sheet's outer plane of atoms, in line with a site of Sn on the sheet's far side along the normal, with 4 Sn at 2.78 Å. The sheet bends by 0.4 Å across the cell."}]}, {"charge": -1, "method": "HSE06", "net_spin_μB": 1, "structure": "One Pd lies 1.52 Å beyond the sheet's outer plane of atoms, in a hollow, with 3 Sn at 2.65 Å. Of the host's atoms, these have drawn apart: O–Sn from 2.22 to 3.42 Å and O–Sn from 2.22 to 3.44 Å.", "largest_moments_μB": ["Sn 0.36", "Pd 0.23", "Sn 0.08", "Sn 0.06"], "Bader_charges_e": ["Pd -0.55"], "one_electron_levels_in_the_gap_eV": {"HSE06": ["0.08: up, filled, 59% on Sn, 40% on O", "0.16: up, filled, 59% on Sn, 40% on O", "0.62: up, filled, 44% on Sn, 36% on Pd, 20% on O", "1.80: up, filled, 53% on Sn, 28% on Pd, 19% on O", "3.80: up, empty, 70% on Sn, 25% on O, 5% on Pd", "3.90: up, empty, 59% on Sn, 21% on Pd, 20% on O", "0.09: down, filled, 59% on Sn, 40% on O", "0.17: down, filled, 59% on Sn, 39% on O", "0.81: down, filled, 43% on Sn, 37% on Pd, 19% on O", "2.81: down, empty, 53% on Sn, 27% on Pd, 20% on O", "3.89: down, empty, 70% on Sn, 26% on O", "3.95: down, empty, 63% on Sn, 22% on O, 15% on Pd"], "r²SCAN+rVV10 with spin–orbit coupling": ["0.05 (×2): filled", "0.10 (×2): filled", "0.20 (×2): filled", "0.64: filled", "0.83: filled", "1.64: filled", "2.18: empty", "3.19: empty", "3.28: empty", "3.33: empty"]}, "charge_correction_eV": 0.7, "nearest_atoms": ["Pd 0.00 0.00 2.61", "Sn -2.00 -1.42 1.62", "Sn 1.13 1.80 1.03", "Sn 1.36 -1.64 1.02", "O 1.23 0.03 -0.39", "O -0.64 -1.90 0.00"]}, {"charge": -2, "method": "HSE06", "net_spin_μB": 0, "structure": "One Pd lies 1.46 Å beyond the sheet's outer plane of atoms, in line with a site of Sn on the sheet's far side along the normal, with 4 Sn at 2.67 (×2) and 2.75 (×2) Å. Of the host's atoms, these have drawn apart: O–Sn from 2.22 to 2.67 Å, O–Sn from 2.22 to 3.28 Å (×3) and O–Sn from 2.22 to 3.35 Å. The sheet bends by 0.1 Å across the cell.", "Bader_charges_e": ["Pd -0.76"], "one_electron_levels_in_the_gap_eV": {"HSE06": ["0.12: filled, 62% on Sn, 37% on O", "0.15: filled, 59% on Sn, 39% on O", "0.29: filled, 59% on Sn, 40% on O", "0.53: filled, 48% on Sn, 31% on Pd, 21% on O", "1.59: filled, 58% on Sn, 23% on Pd, 18% on O", "3.71 (×3): empty, 66% on Sn, 21% on O, 14% on Pd"], "r²SCAN+rVV10 with spin–orbit coupling": ["0.08 (×2): filled", "0.16 (×2): filled", "0.20 (×2): filled", "0.34 (×2): filled", "0.55 (×2): filled", "1.42 (×2): filled", "3.13 (×2): empty", "3.18 (×2): empty", "3.34 (×2): empty"]}, "charge_correction_eV": 2.87, "nearest_atoms": ["Pd 0.00 0.00 2.70", "Sn -1.84 -1.63 1.66", "Sn -1.88 1.59 1.67", "Sn 1.52 1.75 1.21", "Sn 1.58 -1.68 1.18", "O -0.42 1.90 0.09", "O -0.37 -1.91 0.07", "O 1.53 0.03 -0.20", "O -2.42 -0.02 0.31"]}], "lowest_neutral_shapes_of_the_search": [{"method": "r²SCAN+rVV10, roughly, in the small cell", "above_the_lowest_eV": 0.0, "net_spin_μB": 0, "structure": "One Pd lies 1.27 Å beyond the sheet's outer plane of atoms, in line with a site of Sn on the sheet's far side along the normal, with 4 Sn at 2.75 (×3) and 2.76 Å. The sheet bends by 0.3 Å across the cell."}, {"method": "r²SCAN+rVV10, roughly, in the small cell", "above_the_lowest_eV": 0.13, "net_spin_μB": 0, "structure": "One Pd lies 1.76 Å beyond the sheet's outer plane of atoms, in line with a site of O along the normal, with 2 Sn at 2.50 Å."}], "run_times": ["r²SCAN+rVV10 single point in our DFT code (64 atoms): 26 s on 4 vCPUs (AMD EPYC).", "r²SCAN+rVV10 rough relaxations of the search, up to eight in turn, in our DFT code, 16 runs (65 atoms): 122 to 1,497 s each on 4 vCPUs (AMD EPYC 9755).", "relaxations with a learned potential, and not DFT (65 atoms): 9 s on one shared H100.", "r²SCAN+rVV10 single point in our DFT code, 7 runs (100 to 101 atoms): 32 to 151 s each on 16 vCPUs (AMD EPYC, AMD EPYC 9755, Intel Xeon 6975P-C).", "r²SCAN+rVV10 relaxation in our DFT code, 10 runs (101 atoms): 153 to 558 s each on 16 vCPUs (AMD EPYC 9755, Intel Xeon 6975P-C).", "HSE06 single point in our DFT code (100 atoms): 16 s on one H200.", "HSE06 relaxation in our DFT code, 15 runs (101 atoms): 15 to 51 s each on one H100.", "HSE06 search for a lower electronic state in our DFT code, 6 runs (101 atoms): 33 to 48 s each on one H100.", "r²SCAN+rVV10 search for a lower electronic state in our DFT code, 5 runs (101 atoms): 299 to 460 s each on 16 vCPUs (AMD EPYC 9755).", "screened hybrid single point in our DFT code (100 atoms): 31 s on one H200.", "screened hybrid single point with a search for a lower electronic state in our DFT code, 5 runs (101 atoms): 47 to 110 s each on one H100.", "rev-vdW-DF2 single point in our DFT code (100 atoms): 28 s on 16 vCPUs (AMD EPYC).", "rev-vdW-DF2 relaxation with a search for a lower electronic state in our DFT code, 5 runs (101 atoms): 121 to 310 s each on 16 vCPUs (AMD EPYC 9755, Intel Xeon 6975P-C).", "r²SCAN+rVV10 spin–orbit single point in our DFT code (100 atoms): 14 s on one H100.", "r²SCAN+rVV10 spin–orbit single point with a search for a lower electronic state in our DFT code, 5 runs (101 atoms): 17 to 29 s each on one H100."]}